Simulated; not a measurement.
{"conductor": "Cu3Al (space group Pmmn)", "space_group": "Pmmn (59)", "shape": "a free-standing wire along [010]", "atoms_in_the_bare_cut's_repeat": "Al5Cu15", "nominal_diameter_nm_at_r²SCAN's_lattice": 0.77, "series": ["The wires of Cu3Al (space group Pmmn) along [010]", "Conductors' bare wires of about 0.8 nm in diameter"], "about": "The ballistic conductance counts the channels that are open along the current, with the atoms at rest. It's the most that this perfect periodic structure could pass, with ideal contacts, and isn't a resistivity: a real line conducts far less once it's longer than a mean free path, and roughness can scatter its surface's states most.", "method": "Plane-wave PAW DFT in VASP, in r²SCAN, PBEsol and RPBE, at 450 eV, with the datasets Al and Cu, about 11 Å of vacuum and no dipole correction. The structure is r²SCAN's, and in PBEsol and RPBE it's scaled evenly to that method's own bulk volume, without being relaxed again. The self-consistent run, which gives the work function, has a Gaussian smearing of 0.06 eV, and k-points that span 60 Å or more. In its fixed potential we took the bands and their slopes at 39 k-points in r²SCAN, on a mesh that is 3 times as fine near the Fermi level. Our own script then continued each level linearly across its cell of that mesh, found the chemical potential at 300 K, and averaged the number of open channels over the electrons' energies. The bulk's values are calculated likewise, along the same direction. The nominal diameter and cross-section are those of a cylinder that holds the conductor's atoms at the bulk's mean volume for an atom. The excess energy is at 0 K, over as much of the bulk crystal as its atoms make. 1 fΩ m² is 10⁻¹⁵ Ω m², and one quantum is 77.5 µS.", "structure_found_by": "Of the round cuts of about this diameter through the crystal, we took the one that breaks the fewest bonds for its girth and keeps near the formula, by a count of bonds and not by DFT. It keeps r²SCAN's bulk lattice along its axis, in the shortest repeat. PBEsol relaxed all its atoms, both as cut and from a shaken start with no symmetry. The shaken one ended no lower, to within 7 meV, so r²SCAN then relaxed the other. Longer repeats and other packings weren't searched, so it needn't be the lowest form, and a real wire might reconstruct or break up. r²SCAN's relaxation has 0.1 eV of smearing, and k-points that span 80 Å or more. With those it also tried a start with parallel moments and one with mixed signs. No moment of 0.1 μB stayed that lowers the cell by 3 meV, so the final runs start with no spin. r²SCAN was also searched again with its final run's settings, from parallel and mixed moments, and the lowest settled state is taken if it's over 3 meV lower, in that method alone and with no further relaxation.", "tests": "Our sums gave free electrons' exact conductance within 1% in one, two and three dimensions, but they can miscount at a node or a small gap, usually upwards, unless the mesh there is very fine. Several metals' bulk conductances are within about 1% of those that a second code, our DFT code, gave by another method, and CoSi's and CuAl2's within 3%. A finer mesh moved most tested bulks' by at most about 1%. In six wires, of Cu, Ru, Mo, NiAl, CoSi and NbAs, a cutoff of 600 eV, 5 Å more vacuum or denser k-points in the self-consistent run moved r²SCAN's conductance by at most 1.3%, its excess energy by 0.2% and its work function by 0.09 eV (2%). Two other settings matter more. ", "lab_check": "The conductance hasn't been checked against measurements. The work functions missed our check, on 24 clean faces of ten elements, in films of 1.5 nm or more, against Derry, Kern and Worth's recommended values (as arXiv:1902.07811 quotes them). On average r²SCAN's were 0.28 eV (5.9%) off, PBEsol's 0.20 eV (4.2%) and RPBE's 0.41 eV (8.7%), mostly too low, where our mark was 5%. Their changes between faces were 38 to 43% off, against a mark of 35%, though about 89% had the right sign.", "results": {"r²SCAN": {"ballistic_conductance_along": {"[010]": {"in_quanta_of_2e2_over_h": 5.92, "per_area_of_the_cross_section_per_fOhm_m2": 0.98, "the_bulk's_per_fOhm_m2": 0.942, "over_the_bulk's": 1.04, "quanta_with_the_chemical_potential_shifted_by_eV": {"-0.2": 5.57, "-0.1": 5.36, "+0.1": 6.07, "+0.2": 6.4}, "conductivity_over_the_bulk's_if_all_states_had_one_lifetime": 0.745}}, "density_of_states_at_the_chemical_potential_per_eV_and_atom_of_the_conductor": 0.463, "the_bulk's_density_of_states": 0.305, "work_function_eV": 4.45, "excess_energy_eV_per_atom": 0.709, "excess_energy_per_nominal_surface_J_m2": 1.82}, "PBEsol": {"lengths_scaled_by": 0.998, "ballistic_conductance_along": {"[010]": {"in_quanta_of_2e2_over_h": 5.55, "per_area_of_the_cross_section_per_fOhm_m2": 0.923, "the_bulk's_per_fOhm_m2": 0.96, "over_the_bulk's": 0.961, "quanta_with_the_chemical_potential_shifted_by_eV": {"-0.2": 5.64, "-0.1": 5.32, "+0.1": 6.03, "+0.2": 7.12}, "conductivity_over_the_bulk's_if_all_states_had_one_lifetime": 0.684}}, "density_of_states_at_the_chemical_potential_per_eV_and_atom_of_the_conductor": 0.489, "the_bulk's_density_of_states": 0.322, "work_function_eV": 4.47, "excess_energy_eV_per_atom": 0.726, "excess_energy_per_nominal_surface_J_m2": 1.87}, "RPBE": {"lengths_scaled_by": 1.0232, "ballistic_conductance_along": {"[010]": {"in_quanta_of_2e2_over_h": 5.68, "per_area_of_the_cross_section_per_fOhm_m2": 0.898, "the_bulk's_per_fOhm_m2": 0.953, "over_the_bulk's": 0.942, "quanta_with_the_chemical_potential_shifted_by_eV": {"-0.2": 5.39, "-0.1": 5.08, "+0.1": 5.75, "+0.2": 5.59}, "conductivity_over_the_bulk's_if_all_states_had_one_lifetime": 0.63}}, "density_of_states_at_the_chemical_potential_per_eV_and_atom_of_the_conductor": 0.526, "the_bulk's_density_of_states": 0.336, "work_function_eV": 4.24, "excess_energy_eV_per_atom": 0.55, "excess_energy_per_nominal_surface_J_m2": 1.35}}, "agreement_on_the_conductance_per_area": {"[010]": {"range_across_methods_as_percent_of_their_mean": 9, "it_is": "above the bulk's in some methods, and below it in others"}}, "inside_the_wire": {"about": "In r²SCAN. The shares of the conductance along [010] weigh each state by its projections on the atoms' spheres, which favour d orbitals.", "a_bond_joins_atoms_of_the_ideal_cut_within_A": 3.08, "percent_of_the_bulk's_bonds_lost": 30, "mean_change_in_a_bond's_length_percent": -1.5, "widest_distance_across_between_nuclei_A": 7.0, "percent_of_atoms_that_lost_a_bond": 80, "percent_of_the_conductance_on_those": 81}, "structure_in_r²SCAN": {"repeat_A": [[5.1371, 0.0, 0.0]], "currents'_directions": {"[010]": [1.0, 0.0, 0.0]}, "atoms_A": [["Cu", 2.569, 3.568, 8.126], ["Al", 0.0, 3.53, 8.239], ["Cu", 1.281, 5.616, 7.647], ["Cu", 3.856, 5.616, 7.647], ["Cu", 1.258, 3.511, 6.056], ["Cu", 3.88, 3.511, 6.056], ["Al", 2.569, 5.606, 9.863], ["Cu", 0.0, 5.655, 9.799], ["Cu", 0.0, 5.569, 5.46], ["Al", 2.569, 5.529, 5.358], ["Cu", 1.262, 3.578, 10.392], ["Cu", 3.875, 3.578, 10.392], ["Cu", 2.569, 7.646, 8.299], ["Al", 0.0, 7.778, 8.278], ["Cu", 1.268, 1.508, 7.573], ["Cu", 3.869, 1.508, 7.573], ["Cu", 1.293, 7.564, 6.154], ["Cu", 3.844, 7.564, 6.154], ["Al", 2.569, 1.541, 9.692], ["Cu", 0.0, 1.524, 9.728]]}, "run_times": ["r²SCAN relaxation of a bulk crystal, in VASP, 2 runs (8 atoms): 101 to 342 s each on 16 vCPUs (AMD EPYC, Intel Xeon).", "r²SCAN bands of a bulk crystal, in VASP (8 atoms): 1,508 s on 32 vCPUs (AMD EPYC).", "PBEsol relaxation of a bulk crystal, in VASP, 2 runs (8 atoms): 50 to 283 s each on 16 vCPUs (AMD EPYC).", "PBEsol bands of a bulk crystal, in VASP (8 atoms): 558 s on 32 vCPUs (AMD EPYC).", "RPBE relaxation of a bulk crystal, in VASP, 2 runs (8 atoms): 68 to 241 s each on 16 vCPUs (AMD EPYC).", "RPBE bands of a bulk crystal, in VASP (8 atoms): 674 s on 32 vCPUs (AMD EPYC).", "PBEsol relaxation of a wire, in VASP, 2 runs (20 atoms): 200 to 201 s each on 32 vCPUs (AMD EPYC).", "r²SCAN relaxation of a wire, in VASP (20 atoms): 851 s on 32 vCPUs (Intel Xeon).", "r²SCAN single point of a wire, in VASP, 4 runs (20 atoms): 332 to 647 s each on 32 vCPUs (AMD EPYC).", "r²SCAN bands of a wire, in VASP (20 atoms): 1,223 s on 32 vCPUs (AMD EPYC).", "r²SCAN single point of a bulk crystal, in VASP (8 atoms): 885 s on 16 vCPUs (Intel Xeon).", "PBEsol bands of a wire, in VASP (20 atoms): 516 s on 32 vCPUs (AMD EPYC).", "PBEsol single point of a bulk crystal, in VASP (8 atoms): 197 s on 16 vCPUs (AMD EPYC).", "RPBE bands of a wire, in VASP (20 atoms): 495 s on 32 vCPUs (Intel Xeon).", "RPBE single point of a bulk crystal, in VASP (8 atoms): 143 s on 16 vCPUs (AMD EPYC)."]}